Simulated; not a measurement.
{"formula": "K3PdH5", "space_group": "P4/mbm", "property": "band gap", "method": {"name": "HSE06, without phonons or spin–orbit coupling, but for the values that name the coupling", "program": "dft", "known_error": "In our tests on nine compounds of Pd, Pt or Ir without moments, none an oxide, fluoride or chloride, HSE06 missed the measured gap by 0.3 eV on average, either way."}, "structure": {"cell": {"a": 7.347, "c": 5.788}, "sites": [["K", "2a", 0, 0, 0], ["K", "4h", 0.1833, 0.6833, 0.5], ["Pd", "2d", 0, 0.5, 0], ["H", "2b", 0, 0, 0.5], ["H", "8k", 0.3869, 0.8869, 0.1987]], "relaxed_in": "r²SCAN", "starting_structure": "a measured one, of the deuterated compound, from the Crystallography Open Database"}, "values": {"band_gap_eV": 4.14, "gap_type": "direct", "valence_top_at": "Z", "conduction_bottom_at": "Z", "least_direct_gap_eV": 4.14, "band_gap_with_spin_orbit_eV": 4.13}, "ground_state": {"method": "r²SCAN", "program": "dft", "energy_above_hull_meV_per_atom": 0, "band_gap_eV": 3.33, "magnetic_order": "none"}, "notes_on_the_results": {"notes": ["The gap with spin–orbit coupling is HSE06's, less the 0.01 eV that the coupling takes from the gap in r²SCAN on this structure."]}, "run_times": {"this_property": ["HSE06 single point with band energies (18 atoms, 16 k-points, bands at 1 k-point): 13 s on 16 vCPUs (AMD EPYC).", "r²SCAN+SOC single point with band energies (18 atoms, 36 k-points, with a search for the band edges over many further k-points): 9 s on 16 vCPUs (AMD EPYC).", "Together these used 5.9 vCPU-minutes.", "Of these, the runs added for a study of the band edges with spin–orbit coupling (methods run: r²SCAN+SOC) used 2.4 vCPU-minutes.", "A calculation may also rest on runs that weren't added for it."]}}